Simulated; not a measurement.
{"formula": "BaTaO3", "space_group": "Pm-3m", "property": "Raman spectrum", "method": {"name": "harmonic modes at Γ, from force constants by perturbation theory in r²SCAN", "program": "The DFT code, with our own scripts for the modes and their symmetries", "known_error": "In our tests on 8 metals, half of 23 measured Raman lines were met within 2.1%, but three were 13 to 15% off."}, "notes": ["The k-points can move a metal's low modes far: in our tests a denser mesh raised one by half in one metal, and made a large imaginary one real in another.", "The values leave out spin–orbit coupling."], "values": {"lines_allowed_by_symmetry": 0, "strongest_line_cm-1": null, "strongest_line_percent_of_area": null, "strongest_line_efficiency_1e-9_per_cm_per_sr": 0, "total_efficiency_1e-9_per_cm_per_sr": 0, "lines": [], "optical_modes_by_where_symmetry_allows_them": {"infrared": "3T1u", "neither Raman nor infrared": "T2u"}}, "structure": {"cell": {"a": 4.092}, "sites": [["Ba", "1a", 0, 0, 0], ["Ta", "1b", 0.5, 0.5, 0.5], ["O", "3c", 0, 0.5, 0.5]], "relaxed_in": "r²SCAN", "starting_structure": "a calculated one from the Materials Project"}, "ground_state": {"method": "r²SCAN", "program": "dft", "energy_above_hull_meV_per_atom": 40, "magnetic_order": "none"}, "notes_on_the_results": {"notes": ["There is no first-order Raman line. Weaker scattering by pairs of phonons isn't calculated.", "A separate calculation of its harmonic spectrum, by frozen waves, found no imaginary mode at its own wavevectors."]}, "run_times": {"this_property": ["r²SCAN DFPT Γ-point phonons with their ground state (5 atoms, 1,372 k-points): 76 s on 16 vCPUs (Intel Xeon)."]}}